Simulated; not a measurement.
{"material": "amorphous Ga₀.₆Hf₀.₄O₁.₀₃N₀.₄₄ on SiGe₃", "family": "amorphous insulators on silicon, germanium and other cubic channels", "design": {"channel": "SiGe3", "host": "Ga", "guest": "Hf", "share": 0.4, "nitrogen": 0.3}, "what": "one periodic stack of amorphous Ga₀.₆Hf₀.₄O₁.₀₃N₀.₄₄ and SiGe₃(001), with two interfaces", "formula": "Ga33Hf22Ge64N29O66Si24", "method": "A stack is periodic, with two abrupt interfaces on SiGe₃(001), and has no native oxide, interlayer, hydrogen or fixed charge. The insulator has just enough extra anions to take the electrons of the faces' cut bonds. The channel is an unstrained, ordered cell of eight atoms, and not a random alloy. The insulator was melted and quenched between the faces by the learned potential PET-MAD, with every mass set to 25 u, under restraints that keep the channel whole, its back bonds free of anions, the anions apart and the film unpolarised. Then r²SCAN relaxed it for up to about eight steps at one k-point, with the channel's inner planes held, and lined up the two sides by the potentials at their atoms. The insulator's edges are medians over 6 cells of the glass alone, which PET-MAD quenched and r²SCAN relaxed. They are from PBE0 with 1/ε∞ of exact exchange, in one snapshot of PET-MAD's zero-point and 300 K vibrations. The channel's edges are HSE06's at r²SCAN's lattice, with the valence edge raised as spin–orbit coupling raises r²SCAN's. The code is our DFT code, but for the channel's lattice and spin–orbit shift and the glass's ε∞, which are VASP's.", "check_against_measurements": {"summary": "This method failed its check, against internal photoemission from one group on 12 channels and photoemission from seven groups on silicon. Between channels, a change in the insulator's conduction edge over the channel's valence edge was 0.68 eV off (root mean square), where 0.5 was allowed and predicting no change gives 0.70. A change of insulator was 0.69 eV off for electrons, against 0.64, and 0.87 for holes, against 0.92. Without silica, both were about twice as far off as predicting no change. Against internal photoemission, the conduction edges of insulators other than silica lay 0.5 eV too low on silicon, on average, and 0.5 eV too high on germanium. Barriers for holes were 0.7 eV too high on average, and Al₂O₃'s and HfO₂'s on silicon 0.9 to 2.3 eV too high. Nine of the alloy channels weren't compared, SiGe among them. The channel's gap, which the barrier for electrons subtracts, is unchecked, as are the density, the permittivity and the bonds.", "properties": {}}, "caveats": ["The potential feels no long-range field, and it sets where the ions near the interface end up, and so the interface's dipole. Melting eight pairs again in r²SCAN moved their mean barriers by up to 0.7 eV, and the standard errors leave that out.", "A stack has a gap if r²SCAN gives it over 0.3 eV at its one k-point. The others are averaged in, and the mean is unsound if they are the majority.", "By our own rule, a cell is partly crystallised if its cations' strongest Bragg peak is over half a perfect crystal's. Glassy ones have 0.15 to 0.4 of it, and some lie between.", "The hybrid's gaps of these glasses can miss those of real films by about 2 eV either way. Silica's is 9.9 eV against a measured 8.9 (Afanas'ev and Stesmans, 2000)."], "this_stack": {"electron_barrier_ev": 0.61, "hole_barrier_ev": 2.714, "r2scan_gap_at_one_k_point_ev": 0.643}, "mean_of_all_stacks": {"electron_barrier_ev": 0.94, "hole_barrier_ev": 2.383, "percent_with_a_gap": 70.0}, "partly_crystallised": false, "strongest_bragg_peak_of_the_cations": 0.208, "mean_atom_of_the_channel_faces": {"bonds_to_insulator_anions": 2.0, "bonds_to_insulator_cations": 0.188, "bonds_along_the_face": 0.0, "share_with_under_four_bonds": 0.062}, "largest_force_left_ev_angstrom": 0.205, "quench_ps": 14.1, "structure_from_learned_potential": {"lattice_angstrom": [[11.229, 0.0, 0.0], [0.0, 11.229, 0.0], [0.0, 0.0, 32.276]], "sites_fractional": [["Ge", 0.0184, 0.0247, 0.4253], ["Ge", 0.2364, 0.2328, 0.4455], ["Ge", 0.0421, 0.512, 0.4401], ["Ge", 0.2256, 0.7528, 0.4361], ["Ge", 0.5259, 0.0088, 0.4394], ["Ge", 0.7333, 0.2322, 0.4295], ["Ge", 0.5066, 0.5073, 0.4376], ["Ge", 0.7231, 0.7179, 0.443], ["Ge", 0.3725, 0.1189, 0.3964], ["Ge", 0.3702, 0.6293, 0.3947], ["Ge", 0.8734, 0.1294, 0.3843], ["Ge", 0.8733, 0.6088, 0.3987], ["Si", 0.1417, 0.375, 0.3923], ["Si", 0.1274, 0.8788, 0.3863], ["Si", 0.6195, 0.3775, 0.3908], ["Si", 0.6344, 0.8716, 0.3942], ["Si", 0.254, 0.0009, 0.3479], ["Si", 0.2531, 0.5024, 0.3491], ["Si", 0.7482, 0.9945, 0.3478], ["Si", 0.7488, 0.4975, 0.3499], ["Ge", 0.0068, 0.2614, 0.348], ["Ge", 0.993, 0.7452, 0.3508], ["Ge", 0.4956, 0.2471, 0.3502], ["Ge", 0.5016, 0.753, 0.3508], ["Ge", 0.1264, 0.1236, 0.3044], ["Ge", 0.3736, 0.3764, 0.3044], ["Ge", 0.1264, 0.6236, 0.3044], ["Ge", 0.3736, 0.8764, 0.3044], ["Ge", 0.6264, 0.1236, 0.3044], ["Ge", 0.8736, 0.3764, 0.3044], ["Ge", 0.6264, 0.6236, 0.3044], ["Ge", 0.8736, 0.8764, 0.3044], ["Ge", 0.0014, 0.9986, 0.26], ["Ge", 0.2486, 0.2514, 0.26], ["Ge", 0.0014, 0.4986, 0.26], ["Ge", 0.2486, 0.7514, 0.26], ["Ge", 0.5014, 0.9986, 0.26], ["Ge", 0.7486, 0.2514, 0.26], ["Ge", 0.5014, 0.4986, 0.26], ["Ge", 0.7486, 0.7514, 0.26], ["Ge", 0.3736, 0.1236, 0.2165], ["Ge", 0.3736, 0.6236, 0.2165], ["Ge", 0.8736, 0.1236, 0.2165], ["Ge", 0.8736, 0.6236, 0.2165], ["Si", 0.1264, 0.3764, 0.2165], ["Si", 0.1264, 0.8764, 0.2165], ["Si", 0.6264, 0.3764, 0.2165], ["Si", 0.6264, 0.8764, 0.2165], ["Si", 0.2486, 0.9986, 0.174], ["Si", 0.2486, 0.4986, 0.174], ["Si", 0.7486, 0.9986, 0.174], ["Si", 0.7486, 0.4986, 0.174], ["Ge", 0.0014, 0.2514, 0.174], ["Ge", 0.0014, 0.7514, 0.174], ["Ge", 0.5014, 0.2514, 0.174], ["Ge", 0.5014, 0.7514, 0.174], ["Ge", 0.1264, 0.1236, 0.1305], ["Ge", 0.3736, 0.3764, 0.1305], ["Ge", 0.1264, 0.6236, 0.1305], ["Ge", 0.3736, 0.8764, 0.1305], ["Ge", 0.6264, 0.1236, 0.1305], ["Ge", 0.8736, 0.3764, 0.1305], ["Ge", 0.6264, 0.6236, 0.1305], ["Ge", 0.8736, 0.8764, 0.1305], ["Ge", 0.0077, 0.9958, 0.0841], ["Ge", 0.2591, 0.2483, 0.0862], ["Ge", 0.0056, 0.4949, 0.087], ["Ge", 0.2546, 0.7538, 0.0822], ["Ge", 0.505, 0.992, 0.0857], ["Ge", 0.7559, 0.2472, 0.0853], ["Ge", 0.4945, 0.504, 0.0836], ["Ge", 0.7457, 0.7591, 0.0865], ["Ge", 0.3913, 0.1247, 0.0434], ["Ge", 0.3781, 0.6333, 0.0331], ["Ge", 0.8904, 0.1267, 0.0398], ["Ge", 0.877, 0.6308, 0.0494], ["Si", 0.1478, 0.386, 0.045], ["Si", 0.1417, 0.8885, 0.0379], ["Si", 0.6295, 0.3784, 0.0461], ["Si", 0.6384, 0.8885, 0.0385], ["Si", 0.2488, 0.0404, 0.9958], ["Si", 0.2275, 0.5223, 0.9941], ["Si", 0.7506, 0.0281, 0.9953], ["Si", 0.7442, 0.5137, 0.0088], ["Ge", 0.0416, 0.2546, 0.0006], ["Ge", 0.0245, 0.7282, 0.0051], ["Ge", 0.5478, 0.2295, 1.0], ["Ge", 0.5511, 0.7416, 0.987], ["N", 0.8111, 0.458, 0.9659], ["N", 0.2382, 0.8249, 0.4865], ["N", 0.151, 0.1453, 0.9789], ["N", 0.4787, 0.6979, 0.7793], ["N", 0.1236, 0.0993, 0.8814], ["O", 0.6453, 0.6617, 0.7056], ["O", 0.2855, 0.4418, 0.7376], ["O", 0.8217, 0.4123, 0.8263], ["O", 0.8315, 0.6174, 0.9053], ["O", 0.7979, 0.2719, 0.4776], ["Ga", 0.4334, 0.3184, 0.9074], ["Ga", 0.1374, 0.2132, 0.9248], ["O", 0.3092, 0.7622, 0.7109], ["O", 0.945, 0.7304, 0.956], ["Hf", 0.6723, 0.5372, 0.9197], ["Hf", 0.5571, 0.8401, 0.8776], ["O", 0.6854, 0.8936, 0.665], ["O", 0.1621, 0.605, 0.5441], ["Ga", 0.113, 0.7323, 0.5088], ["Ga", 0.8745, 0.8995, 0.5085], ["Ga", 0.6995, 0.2468, 0.7432], ["N", 0.546, 0.0088, 0.8956], ["O", 0.2977, 0.9205, 0.7802], ["N", 0.1366, 0.5907, 0.6925], ["O", 0.4754, 0.2846, 0.558], ["N", 0.9173, 0.9937, 0.6132], ["O", 0.72, 0.5783, 0.7762], ["O", 0.8608, 0.1648, 0.8994], ["Ga", 0.7961, 0.5824, 0.8297], ["N", 0.0564, 0.7395, 0.6286], ["O", 0.49, 0.4753, 0.9007], ["Ga", 0.0286, 0.0193, 0.6547], ["Ga", 0.8407, 0.399, 0.708], ["O", 0.6377, 0.5971, 0.9851], ["Hf", 0.093, 0.4274, 0.5449], ["Ga", 0.2216, 0.46, 0.8961], ["O", 0.7274, 0.8074, 0.8607], ["N", 0.6935, 0.1625, 0.9785], ["O", 0.2222, 0.3426, 0.6556], ["Hf", 0.9687, 0.5904, 0.6598], ["N", 0.3095, 0.206, 0.8006], ["O", 0.5186, 0.8978, 0.724], ["O", 0.8631, 0.7491, 0.6829], ["O", 0.3801, 0.114, 0.699], ["O", 0.6129, 0.6098, 0.4578], ["O", 0.4179, 0.739, 0.8705], ["Ga", 0.9556, 0.8396, 0.5953], ["Hf", 0.4801, 0.7525, 0.6891], ["O", 0.3203, 0.8553, 0.5715], ["O", 0.6241, 0.7535, 0.9317], ["Ga", 0.4529, 0.0717, 0.9354], ["N", 0.6459, 0.5654, 0.8558], ["N", 0.8768, 0.2713, 0.7443], ["Hf", 0.836, 0.3844, 0.5913], ["O", 0.1003, 0.1651, 0.6577], ["Hf", 0.9706, 0.534, 0.9396], ["O", 0.804, 0.7591, 0.5923], ["N", 0.0007, 0.3096, 0.5796], ["O", 0.7702, 0.2245, 0.566], ["O", 0.1103, 0.1342, 0.4478], ["Hf", 0.4462, 0.7199, 0.5867], ["Ga", 0.7772, 0.0678, 0.5925], ["O", 0.9055, 0.5491, 0.7207], ["N", 0.4876, 0.438, 0.8009], ["O", 0.4578, 0.3876, 0.6458], ["Ga", 0.9458, 0.352, 0.7942], ["O", 0.9788, 0.973, 0.7982], ["N", 0.7531, 0.0022, 0.5356], ["O", 0.2783, 0.4788, 0.9497], ["O", 0.9333, 0.003, 0.7057], ["O", 0.7809, 0.5614, 0.6416], ["N", 0.2662, 0.2983, 0.8915], ["O", 0.1824, 0.9309, 0.656], ["N", 0.6662, 0.399, 0.7138], ["Hf", 0.3024, 0.0753, 0.7557], ["N", 0.0957, 0.5915, 0.9844], ["Hf", 0.8121, 0.2743, 0.942], ["Ga", 0.6286, 0.8859, 0.5186], ["Ga", 0.4102, 0.4266, 0.5338], ["O", 0.4569, 0.5604, 0.6985], ["O", 0.2577, 0.3503, 0.5445], ["Ga", 0.3123, 0.9587, 0.6168], ["O", 0.571, 0.8062, 0.5623], ["O", 0.6377, 0.1226, 0.4554], ["N", 0.1044, 0.6544, 0.4549], ["Ga", 0.3279, 0.1934, 0.5582], ["Hf", 0.6387, 0.3722, 0.8395], ["N", 0.4515, 0.2286, 0.9546], ["Ga", 0.1629, 0.6437, 0.5984], ["O", 0.7958, 0.9389, 0.9588], ["Hf", 0.5598, 0.5407, 0.7542], ["N", 0.7546, 0.7723, 0.4964], ["O", 0.0828, 0.5039, 0.6133], ["O", 0.2942, 0.5082, 0.846], ["O", 0.918, 0.9747, 0.4625], ["Hf", 0.9558, 0.0757, 0.8592], ["O", 0.6535, 0.2305, 0.7982], ["O", 0.5621, 0.6715, 0.6345], ["O", 0.6197, 0.1144, 0.6236], ["O", 0.5536, 0.9339, 0.817], ["Hf", 0.5544, 0.0273, 0.6759], ["Ga", 0.0679, 0.5916, 0.827], ["Ga", 0.0654, 0.3153, 0.6328], ["O", 0.3023, 0.6502, 0.6333], ["O", 0.669, 0.3687, 0.6181], ["Ga", 0.7529, 0.1575, 0.5129], ["Ga", 0.8062, 0.8988, 0.7057], ["Ga", 0.1331, 0.5472, 0.7478], ["O", 0.9322, 0.8978, 0.8788], ["N", 0.4957, 0.9341, 0.4876], ["Ga", 0.3171, 0.7621, 0.7713], ["N", 0.9754, 0.7902, 0.5375], ["O", 0.7087, 0.3664, 0.9014], ["Ga", 0.34, 0.9319, 0.5125], ["Ga", 0.2705, 0.1821, 0.6595], ["O", 0.6516, 0.1127, 0.7158], ["O", 0.9904, 0.2005, 0.8131], ["N", 0.7612, 0.8324, 0.7593], ["N", 0.008, 0.3258, 0.9469], ["O", 0.3342, 0.983, 0.9597], ["Hf", 0.6096, 0.4892, 0.6606], ["Hf", 0.4614, 0.5841, 0.8469], ["Hf", 0.6152, 0.0883, 0.8404], ["O", 0.5346, 0.2451, 0.8656], ["N", 0.088, 0.4485, 0.7933], ["N", 0.9282, 0.6806, 0.8199], ["O", 0.032, 0.4344, 0.4882], ["Ga", 0.2318, 0.1782, 0.8499], ["O", 0.4416, 0.8824, 0.6457], ["O", 0.1425, 0.1146, 0.7391], ["O", 0.4317, 0.5684, 0.5588], ["Ga", 0.833, 0.6784, 0.5414], ["O", 0.1884, 0.665, 0.7865], ["Ga", 0.7946, 0.6713, 0.7354], ["Ga", 0.1828, 0.7594, 0.6718], ["Ga", 0.5887, 0.8349, 0.7723], ["Hf", 0.827, 0.8102, 0.9175], ["Hf", 0.8586, 0.8505, 0.8176], ["Hf", 0.3052, 0.3893, 0.7961], ["Hf", 0.301, 0.491, 0.6753], ["Ga", 0.7281, 0.7306, 0.6418], ["O", 0.2947, 0.0871, 0.5191], ["O", 0.8595, 0.5201, 0.5529], ["O", 0.7777, 0.0331, 0.8335], ["N", 0.3434, 0.1238, 0.6118], ["O", 0.0766, 0.5372, 0.8859], ["O", 0.442, 0.4279, 0.4785], ["Ga", 0.5395, 0.2653, 0.6108], ["O", 0.9239, 0.3904, 0.656], ["Hf", 0.9801, 0.1079, 0.7568]]}, "structure_after_r2scan": {"lattice_angstrom": [[11.229, 0.0, 0.0], [0.0, 11.229, 0.0], [0.0, 0.0, 32.276]], "sites_fractional": [["Ge", 0.005, 0.0123, 0.426], ["Ge", 0.2214, 0.189, 0.4704], ["Ge", 0.0435, 0.5015, 0.4384], ["Ge", 0.2192, 0.7471, 0.4345], ["Ge", 0.5121, 0.0143, 0.4395], ["Ge", 0.73, 0.2342, 0.4291], ["Ge", 0.498, 0.5015, 0.4361], ["Ge", 0.7129, 0.7135, 0.4417], ["Ge", 0.3542, 0.1364, 0.3961], ["Ge", 0.3647, 0.6257, 0.3944], ["Ge", 0.8721, 0.1301, 0.3852], ["Ge", 0.8716, 0.607, 0.3969], ["Si", 0.1476, 0.3622, 0.3908], ["Si", 0.1232, 0.8762, 0.3866], ["Si", 0.6152, 0.3757, 0.3906], ["Si", 0.6259, 0.8732, 0.3936], ["Si", 0.2509, 0.0013, 0.3485], ["Si", 0.2488, 0.4989, 0.3484], ["Si", 0.747, 0.9948, 0.348], ["Si", 0.7463, 0.4953, 0.3494], ["Ge", 0.0065, 0.2593, 0.3475], ["Ge", 0.9925, 0.7439, 0.3497], ["Ge", 0.4933, 0.2449, 0.3495], ["Ge", 0.4981, 0.7503, 0.3504], ["Ge", 0.1264, 0.1236, 0.3044], ["Ge", 0.3736, 0.3764, 0.3044], ["Ge", 0.1264, 0.6236, 0.3044], ["Ge", 0.3736, 0.8764, 0.3044], ["Ge", 0.6264, 0.1236, 0.3044], ["Ge", 0.8736, 0.3764, 0.3044], ["Ge", 0.6264, 0.6236, 0.3044], ["Ge", 0.8736, 0.8764, 0.3044], ["Ge", 0.0014, 0.9986, 0.26], ["Ge", 0.2486, 0.2514, 0.26], ["Ge", 0.0014, 0.4986, 0.26], ["Ge", 0.2486, 0.7514, 0.26], ["Ge", 0.5014, 0.9986, 0.26], ["Ge", 0.7486, 0.2514, 0.26], ["Ge", 0.5014, 0.4986, 0.26], ["Ge", 0.7486, 0.7514, 0.26], ["Ge", 0.3736, 0.1236, 0.2165], ["Ge", 0.3736, 0.6236, 0.2165], ["Ge", 0.8736, 0.1236, 0.2165], ["Ge", 0.8736, 0.6236, 0.2165], ["Si", 0.1264, 0.3764, 0.2165], ["Si", 0.1264, 0.8764, 0.2165], ["Si", 0.6264, 0.3764, 0.2165], ["Si", 0.6264, 0.8764, 0.2165], ["Si", 0.2486, 0.9986, 0.174], ["Si", 0.2486, 0.4986, 0.174], ["Si", 0.7486, 0.9986, 0.174], ["Si", 0.7486, 0.4986, 0.174], ["Ge", 0.0014, 0.2514, 0.174], ["Ge", 0.0014, 0.7514, 0.174], ["Ge", 0.5014, 0.2514, 0.174], ["Ge", 0.5014, 0.7514, 0.174], ["Ge", 0.1264, 0.1236, 0.1305], ["Ge", 0.3736, 0.3764, 0.1305], ["Ge", 0.1264, 0.6236, 0.1305], ["Ge", 0.3736, 0.8764, 0.1305], ["Ge", 0.6264, 0.1236, 0.1305], ["Ge", 0.8736, 0.3764, 0.1305], ["Ge", 0.6264, 0.6236, 0.1305], ["Ge", 0.8736, 0.8764, 0.1305], ["Ge", 0.0063, 0.9954, 0.0846], ["Ge", 0.2568, 0.2493, 0.0865], ["Ge", 0.0037, 0.4968, 0.0868], ["Ge", 0.2536, 0.7522, 0.0828], ["Ge", 0.5019, 0.9929, 0.0861], ["Ge", 0.7545, 0.2452, 0.0855], ["Ge", 0.4942, 0.5024, 0.0842], ["Ge", 0.745, 0.7579, 0.0864], ["Ge", 0.3847, 0.1226, 0.0433], ["Ge", 0.369, 0.6234, 0.0334], ["Ge", 0.8834, 0.1205, 0.0396], ["Ge", 0.8727, 0.6289, 0.0473], ["Si", 0.1396, 0.3801, 0.0445], ["Si", 0.1383, 0.8846, 0.0382], ["Si", 0.626, 0.3745, 0.0461], ["Si", 0.6321, 0.8855, 0.0388], ["Si", 0.2408, 0.0361, 0.9965], ["Si", 0.2168, 0.5137, 0.9937], ["Si", 0.7429, 0.0214, 0.9949], ["Si", 0.7384, 0.5092, 0.0084], ["Ge", 0.033, 0.2476, 0.0008], ["Ge", 0.022, 0.7258, 0.0041], ["Ge", 0.5411, 0.2264, 1.0], ["Ge", 0.5375, 0.7298, 0.9936], ["N", 0.7996, 0.4494, 0.9651], ["N", 0.2272, 0.8177, 0.4859], ["N", 0.1417, 0.1384, 0.9786], ["N", 0.4537, 0.695, 0.7742], ["N", 0.1088, 0.0966, 0.8793], ["O", 0.6202, 0.6558, 0.7035], ["O", 0.2652, 0.4433, 0.7368], ["O", 0.7991, 0.4085, 0.8235], ["O", 0.8114, 0.6213, 0.9097], ["O", 0.7905, 0.2671, 0.4784], ["Ga", 0.4159, 0.3158, 0.9077], ["Ga", 0.1229, 0.2053, 0.9245], ["O", 0.2827, 0.7586, 0.7098], ["O", 0.9529, 0.733, 0.9528], ["Hf", 0.6572, 0.5276, 0.9199], ["Hf", 0.5377, 0.8344, 0.8819], ["O", 0.6601, 0.8894, 0.663], ["O", 0.1436, 0.6, 0.5438], ["Ga", 0.0996, 0.7259, 0.507], ["Ga", 0.858, 0.8919, 0.5064], ["Ga", 0.6752, 0.2427, 0.7416], ["N", 0.5247, 0.0074, 0.8943], ["O", 0.2744, 0.9188, 0.7794], ["N", 0.1107, 0.5874, 0.6917], ["O", 0.4557, 0.2793, 0.5571], ["N", 0.8942, 0.9877, 0.6113], ["O", 0.6924, 0.5785, 0.7748], ["O", 0.8512, 0.1621, 0.8976], ["Ga", 0.7724, 0.5785, 0.8267], ["N", 0.0321, 0.7345, 0.6276], ["O", 0.4743, 0.4716, 0.9002], ["Ga", 0.0034, 0.0163, 0.6529], ["Ga", 0.8156, 0.3942, 0.7056], ["O", 0.6335, 0.5949, 0.9846], ["Hf", 0.0713, 0.4253, 0.5441], ["Ga", 0.202, 0.454, 0.8958], ["O", 0.7101, 0.8093, 0.8659], ["N", 0.6842, 0.1549, 0.9776], ["O", 0.2001, 0.3386, 0.6556], ["Hf", 0.9411, 0.5861, 0.6581], ["N", 0.2902, 0.2062, 0.7983], ["O", 0.4941, 0.8968, 0.7221], ["O", 0.8389, 0.7467, 0.6818], ["O", 0.3574, 0.1101, 0.6971], ["O", 0.6042, 0.605, 0.456], ["O", 0.4021, 0.7403, 0.8635], ["Ga", 0.9343, 0.8339, 0.5932], ["Hf", 0.4538, 0.7488, 0.6883], ["O", 0.2999, 0.8555, 0.5692], ["O", 0.558, 0.7551, 0.9383], ["Ga", 0.4405, 0.0719, 0.936], ["N", 0.6289, 0.5643, 0.8564], ["N", 0.853, 0.267, 0.742], ["Hf", 0.8165, 0.3735, 0.5872], ["O", 0.0734, 0.1627, 0.6575], ["Hf", 0.9567, 0.534, 0.9404], ["O", 0.7833, 0.7533, 0.5899], ["N", 0.9817, 0.3009, 0.578], ["O", 0.7459, 0.2172, 0.5634], ["O", 0.0991, 0.0961, 0.4587], ["Hf", 0.4224, 0.7155, 0.5851], ["Ga", 0.7563, 0.0609, 0.5894], ["O", 0.8791, 0.5446, 0.7188], ["N", 0.4676, 0.4362, 0.8005], ["O", 0.439, 0.3821, 0.6433], ["Ga", 0.9231, 0.3484, 0.7914], ["O", 0.9497, 0.9696, 0.7945], ["N", 0.7364, 0.9943, 0.5336], ["O", 0.2661, 0.4753, 0.9484], ["O", 0.9068, 0.0007, 0.7034], ["O", 0.7564, 0.562, 0.6403], ["N", 0.2506, 0.2932, 0.8914], ["O", 0.1551, 0.9265, 0.6547], ["N", 0.6417, 0.3961, 0.7124], ["Hf", 0.2836, 0.072, 0.7543], ["N", 0.0856, 0.5842, 0.9848], ["Hf", 0.8003, 0.2683, 0.941], ["Ga", 0.6126, 0.8773, 0.5173], ["Ga", 0.393, 0.4227, 0.5321], ["O", 0.433, 0.5553, 0.6955], ["O", 0.2384, 0.3492, 0.5458], ["Ga", 0.2855, 0.9528, 0.616], ["O", 0.5477, 0.7988, 0.5599], ["O", 0.6293, 0.1238, 0.4557], ["N", 0.1016, 0.6446, 0.4541], ["Ga", 0.3075, 0.195, 0.5599], ["Hf", 0.6187, 0.3664, 0.8388], ["N", 0.4419, 0.2284, 0.955], ["Ga", 0.1386, 0.6387, 0.5979], ["O", 0.7853, 0.9318, 0.9574], ["Hf", 0.5344, 0.5352, 0.7516], ["N", 0.7379, 0.765, 0.4959], ["O", 0.0606, 0.4978, 0.6127], ["O", 0.2741, 0.505, 0.8457], ["O", 0.8912, 0.9554, 0.4574], ["Hf", 0.9421, 0.0751, 0.8561], ["O", 0.6301, 0.2263, 0.7968], ["O", 0.5377, 0.6702, 0.6329], ["O", 0.595, 0.1117, 0.6218], ["O", 0.5354, 0.9294, 0.8156], ["Hf", 0.5293, 0.024, 0.6738], ["Ga", 0.0431, 0.5889, 0.8265], ["Ga", 0.0432, 0.3135, 0.6318], ["O", 0.279, 0.6465, 0.6318], ["O", 0.6524, 0.367, 0.6167], ["Ga", 0.7293, 0.1478, 0.5094], ["Ga", 0.7799, 0.8958, 0.704], ["Ga", 0.1102, 0.5452, 0.7471], ["O", 0.926, 0.8967, 0.8748], ["N", 0.4813, 0.9404, 0.4883], ["Ga", 0.2925, 0.7599, 0.7706], ["N", 0.96, 0.7835, 0.5357], ["O", 0.6932, 0.3606, 0.9006], ["Ga", 0.3261, 0.9239, 0.5119], ["Ga", 0.2441, 0.177, 0.6589], ["O", 0.6271, 0.1088, 0.7138], ["O", 0.9701, 0.197, 0.8097], ["N", 0.7359, 0.8282, 0.7579], ["N", 0.9959, 0.3175, 0.9474], ["O", 0.3259, 0.9794, 0.9603], ["Hf", 0.5867, 0.4874, 0.6584], ["Hf", 0.443, 0.5792, 0.8467], ["Hf", 0.5931, 0.0819, 0.8394], ["O", 0.5142, 0.2415, 0.8648], ["N", 0.0638, 0.4466, 0.7924], ["N", 0.9031, 0.6798, 0.8206], ["O", 0.0207, 0.4273, 0.4865], ["Ga", 0.2177, 0.1768, 0.8486], ["O", 0.4151, 0.8784, 0.6444], ["O", 0.1229, 0.1076, 0.7378], ["O", 0.4129, 0.5627, 0.5582], ["Ga", 0.8179, 0.6715, 0.5396], ["O", 0.1635, 0.6631, 0.786], ["Ga", 0.7681, 0.6682, 0.7329], ["Ga", 0.154, 0.7557, 0.6718], ["Ga", 0.5626, 0.8315, 0.7705], ["Hf", 0.8321, 0.8114, 0.9156], ["Hf", 0.831, 0.8508, 0.8166], ["Hf", 0.2848, 0.3887, 0.7951], ["Hf", 0.2754, 0.4899, 0.6737], ["Ga", 0.7037, 0.7296, 0.6392], ["O", 0.2769, 0.0885, 0.5172], ["O", 0.8511, 0.5135, 0.5514], ["O", 0.7571, 0.0288, 0.8342], ["N", 0.312, 0.1168, 0.6107], ["O", 0.0558, 0.5302, 0.8857], ["O", 0.4339, 0.4223, 0.4778], ["Ga", 0.5245, 0.2642, 0.6092], ["O", 0.8982, 0.3864, 0.6535], ["Hf", 0.9584, 0.1043, 0.7536]]}, "definitions": "The barrier for holes is the channel's valence edge less the insulator's, and that for electrons is the insulator's conduction edge less the channel's. By our own rule, the glass's valence edge passes over one filled level for every 20 anions, which in oxides usually puts it 0.2 to 0.7 eV under the highest, and with nitrogen can put it further. Its conduction edge passes over up to as many empty levels that are spread over fewer than ten atoms.", "run_times": ["r²SCAN and HSE06 on the channel's crystal in our DFT code (8 atoms): 227 s on 16 vCPUs (AMD EPYC).", "melt, quench and vibrations of the glass with PET-MAD, 6 runs (119 atoms): 1,330 to 1,937 s each on 4 vCPUs (AMD EPYC, Intel Xeon).", "r²SCAN relaxation of the glass in our DFT code, 6 runs (119 atoms): 323 to 1,341 s each on 16 vCPUs (Intel Xeon).", "levels of the glass in our DFT code, once with HSE06 and twice with dielectric-dependent PBE0, 6 runs (119 atoms): 588 to 1,391 s each on 16 vCPUs (AMD EPYC, Intel Xeon).", "melt and quench of the insulator on the channel with PET-MAD, 10 runs (238 atoms): 553 to 1,222 s each on 16 vCPUs (AMD EPYC, Intel Xeon).", "r²SCAN relaxation of the stack in our DFT code, 10 runs (238 atoms): 267 to 1,088 s each on 16 vCPUs (AMD EPYC, Intel Xeon)."]}